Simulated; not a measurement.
{"property": "migration barrier, by several methods", "host": "HfO2", "host_structure": "polar orthorhombic", "defect": "interstitial Mn", "charge": 0, "unpaired_electrons": 1, "definition": "The highest point of the lowest path that was found on which the guest can travel without end in at least one direction, counted from the defect's lowest form (a form is a relaxed local minimum), at a fixed charge and spin. As for diffusion in equilibrium, the path needn't pass through that form, though a guest that starts there has to get out of it first. The guest may take a host atom's site while that atom stays beside it (within 3.3 Å for the lowest form, unless the path has a lower one, and about 4.7 Å on the way, or 0.3 Å more in the larger cell). It leaves out the energy to form the defect, and any trapping at others. That path is r²SCAN's, for travel along [0 0 1]. A rough first look in r²SCAN tried the charges +3, +2, +1 and 0. This one was taken as the lowest of those over part of the gap. It needn't be the stable one at a given Fermi level.", "in_every_method": "The structures are r²SCAN's, in fixed supercells on the host's r²SCAN lattice, and the other methods' values are at those. A method shares the doubts of those that it builds on. There is no zero-point, thermal or spin–orbit term, and the two functionals have no added dispersion term. The number of unpaired electrons is held.", "check_against_measurements": "The only measured barriers of interstitials in oxides were of H, Li and He in TiO₂, SnO₂ and In₂O₃. The methods agreed far better with each other than with those. The search can miss a lower form or path, which no later method would mend, and a measured barrier can include trapping or be along a harder direction.", "methods": [{"method": "r²SCAN", "program": "dft", "how": "Plane-wave PAW DFT, on the host's r²SCAN lattice, with the supercell fixed and all atoms free. Forms were relaxed from many starts and joined by climbing-image elastic bands, in r²SCAN at 420 eV, in 96 sites with one mean-value k-point. The search then went on from its low forms and hops in 288 sites with the Γ point. In all it took 201 relaxations and 114 bands in r²SCAN. r²SCAN's barrier is from single points on the deciding structures, at 520 eV with one mean-value k-point. Those runs were made earlier, and aren't among the times below.", "known_error": "It missed 5 measured barriers in oxides by 0.42 eV on average (at worst 1.16 too low).", "doubts": ["Some of these results are doubtful; see the notes after them."], "barrier_eV": 2.19, "notes_on_the_results": {"doubts": ["If the spin changes on the way, to 3 unpaired electrons, the barrier in r²SCAN could be as low as 1.61 eV. The crossing between the spins wasn't calculated.", "If the spin changes on the way, to 3 unpaired electrons, the barrier in HSE06 could be as low as 1.47 eV. The crossing between the spins wasn't calculated. That was in the earlier runs, in which HSE06 also relaxed the structures."]}}, {"method": "HSE06", "program": "dft", "how": "r²SCAN's value, plus the change from r²SCAN to HSE06 in self-consistent single points, in 96 sites at 520 eV with one mean-value k-point.", "known_error": "It missed 5 measured barriers in oxides by 0.44 eV on average (at worst 1.17 too low).", "barrier_eV": 2.31}, {"method": "RPA+ on r²SCAN's orbitals", "program": "dft", "how": "r²SCAN's value, plus the change from r²SCAN to exact exchange with random-phase correlation and a local short-range correction, evaluated once on r²SCAN's orbitals. That is for the whole cell of 96 sites at 500 eV, without the cores' correlation, at the one k-point (½, ½, 0).", "known_error": "It missed 5 measured barriers in oxides by 0.47 eV on average (at worst 1.16 too low). Another k-point moved its change by up to 0.24 eV in a test with a small gap, and by 0.03 or less in four others.", "barrier_eV": 2.5, "each_run_with_its_scf": ["84.9 minutes on 60 vCPUs, with 56 GiB", "86.8 minutes on 60 vCPUs, with 56 GiB"]}, {"method": "RPA+ on HSE06's orbitals", "program": "dft", "how": "HSE06's value, plus the change from HSE06 to exact exchange with random-phase correlation and a local short-range correction, evaluated once on HSE06's orbitals. That is for the whole cell of 96 sites at 500 eV, without the cores' correlation, at the one k-point (½, ½, 0).", "known_error": "It missed 5 measured barriers in oxides by 0.47 eV on average (at worst 1.16 too low). Other k-points moved its change by up to 0.05 eV in five hops in Si and Ge.", "barrier_eV": 2.48, "each_run_with_its_scf": ["59.6 minutes on 60 vCPUs, with 76 GiB", "109.1 minutes on 60 vCPUs, with 76 GiB"]}, {"method": "CCSD(T) embedded in RPA+", "program": "dft", "how": "The value in RPA+ on HSE06's orbitals, plus the change when coupled cluster with singles, doubles and perturbative triples replaces it for 63 electrons on and around 1 Mn and 6 O, in the same cell and at the same k-point. It keeps about 8 to 11 virtual natural orbitals for each occupied one, with an MP2 correction for more. The rest of the crystal stays in RPA+.", "known_error": "It missed 5 measured barriers in oxides by 0.46 eV on average (at worst 1.13 too low). A larger region or more virtual orbitals moved it by up to 0.03 eV in five simple closed-shell hops.", "doubts": ["Some of these results are doubtful; see the notes after them."], "barrier_eV": 2.52, "each_run_with_its_scf_and_rpa": ["378.4 minutes on 60 vCPUs, with 76 GiB", "271.9 minutes on 60 vCPUs, with 76 GiB"], "notes_on_the_results": {"doubts": ["The program warned of embedding_open_shell_cut and embedding_orbital_count_uncertain, as given below."]}}], "warnings_in_those_runs": {"correlation_precision": "With these settings, the correlated method runs partly below double precision.", "embedding_orbital_count_uncertain": "The ccsd_t region doesn't have a well-defined number of occupied orbitals, so its energy can jump between runs.", "embedding_open_shell_cut": "Energy differences, such as spin gaps, can be wrong by several tenths of an eV."}, "structures": {"about": "r²SCAN's places in the smaller cell, in Å, of the atoms near the change, at the minimum and then at the saddle, where like atoms are paired by nearness. The saddle needn't lie beside the minimum, so the arrows needn't show a single hop, and an atom's periodic image may be nearer to the guest than the place that is shown. A star marks CCSD(T)'s region.", "unit_cell_ang": [[5.246, 0.0, 0.0], [0.0, 5.03, 0.0], [0.0, 0.0, 5.059]], "supercell_ang": [[10.493, 0.0, 0.0], [5.246, 10.061, 0.0], [5.246, 0.0, 10.118]], "atoms": ["Mn* 0.00 0.00 0.00 → -0.80 -0.06 1.21", "O* -0.87 1.37 1.09 → -1.18 1.73 0.84", "O* 1.33 -0.82 -1.09 → 1.22 -0.60 -0.84", "O* -0.08 -1.25 1.53 → 0.09 -1.63 1.89", "O* -0.63 1.24 -1.41 → -0.68 1.36 -1.51", "O* -2.78 -0.61 1.67 → -2.69 -0.62 1.76", "O* -1.37 -1.36 -0.87 → -1.37 -1.34 -0.75", "Hf 0.83 0.48 2.37 → 1.04 0.25 2.59", "Hf -2.42 0.38 -0.15 → -2.41 0.47 -0.40", "Hf 0.41 -2.51 -0.22 → 0.44 -2.36 -0.15", "Hf 0.44 2.67 -0.12 → 0.38 2.73 -0.15", "O -0.63 1.38 3.62 → -0.60 1.37 3.56", "Hf -1.88 -2.30 2.33 → -1.86 -2.38 2.40", "Hf 0.77 0.37 -2.81 → 0.75 0.40 -2.71", "Hf 2.92 0.39 -0.11 → 3.00 0.39 -0.17", "O 1.95 1.71 -1.46 → 1.94 1.76 -1.43", "O 1.93 1.98 1.19 → 1.75 1.73 1.14", "O 2.54 -0.58 1.71 → 2.60 -0.67 1.65", "Hf -1.88 2.74 2.37 → -1.92 2.80 2.40", "O -3.50 1.76 1.11 → -3.62 1.64 1.03"]}, "run_times": ["r²SCAN single point, in the DFT code, 2 runs (97 atoms): 34 to 59 s each on 16 vCPUs (AMD EPYC).", "HSE06 single point, in the DFT code, 2 runs (97 atoms): 281 to 401 s each on 16 vCPUs (AMD EPYC).", "RPA+ single point on r²SCAN's orbitals, in the DFT code, 2 runs (97 atoms): 5,094 to 5,207 s each on 60 vCPUs (Intel Xeon).", "RPA+ single point on HSE06's orbitals, in the DFT code, 2 runs (97 atoms): 3,576 to 6,547 s each on 60 vCPUs (AMD EPYC, Intel Xeon).", "CCSD(T) within RPA+ single point on HSE06's orbitals, in the DFT code, 2 runs (97 atoms): 16,314 to 22,705 s each on 60 vCPUs (Intel Xeon)."]}